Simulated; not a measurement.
{"compound": "Ti2(C5Me5)2F6", "formula": "C20H30F6Ti2", "g_per_mol": 480.2, "ligands_with_charges_guessed_from_their_bond_lengths": {"C5Me5": "Cc1c(C)c(C)[c-](C)c1C, bound by 5 C", "F": "[F-], bound 4 by 1 F, 2 by 1 F to 2 metal atoms"}, "crystal": "The start is a measured structure (at 150 K, Perdih et al., 2006, doi:10.1021/ic060714w; COD 4332700). As it's used here, it's in P2_1/c and is made of molecules, with 6 C20H30F6Ti2 in a primitive cell.", "method": "Plane-wave PAW DFT in VASP 6.6.1, at 520 eV, without spin–orbit coupling. rev-vdW-DF2 relaxed the crystal, with its cell and in its starting symmetry unless a mode at Γ proved clearly unstable, and the free molecule. r²SCAN-D4, r²SCAN+rVV10 and, in all but the dearest crystals, PBE0-D4 are single points on those structures. The compound is taken to stay this crystal and to evaporate whole: melting, other crystal forms, the loss of a ligand and decomposition weren't calculated, so a value doesn't show that it can be sublimed. Each molecule is in a cube that keeps it over 9 Å from its images, with a dipole correction. The crystal's k-mesh is 2×1×1 for its energies, in a primitive cell of 8.4×14.8×26.0 Å, and repeats over at least 10.5 Å for its relaxation. PBE0's exact exchange is cut off at 7 Å in both phases. No other size of molecule was tried in the vapour. Its vibrations weren't calculated, so it has no vapour pressure, and the crystal's stability is untested.", "known_errors": ["In a check against measurements, rev-vdW-DF2 met our marks for enthalpies and temperatures, but missed our mark for changes between like compounds. They're mostly halides, carbonyls, cyclopentadienyls and β-diketonates, with no amide or alkoxide. Some vibrations, single points and gases' shapes were redone after its first scores.", "On 69 measured crystals the enthalpy's mean error was 13% in rev-vdW-DF2, 13% in r²SCAN-D4, 19% in r²SCAN+rVV10 and 11% in PBE0-D4, with biases of +8%, +3%, +17% and +3%. Part of that is the measurements', as two of one compound differ by 13% on average, in the 39 that have several. In rev-vdW-DF2 the change between 92 like pairs was off by 14 kJ/mol (81% of its mean size), with the right sign in 40 of the 53 changes of 10 kJ/mol or more.", "On 29, the kelvins at which a measured pressure is reached were off by 8%, 12%, 8% and 12%, in that order of methods, and the pressures by a mean 1.0, 1.6, 1.0 and 1.7 powers of ten. For the 16 metal-organics, hypothetical packings included, log10 of the calculated pressure over the measured one averaged +1.2, +1.9, +0.1 and +2.4, and 9 M(acac)3's entropies of sublimation were 12 to 20% too high, which r²SCAN+rVV10's high enthalpies offset.", "Hypothetical packings were off by 24% in 25 enthalpies and 15% in 6 temperatures, in rev-vdW-DF2. The worst temperature, ZrBr4's, was off by -44%.", "A second DFT program, our DFT code, repeated 44 early crystals' static energies on the same structures. It differed by a mean 1.5% in r²SCAN+rVV10, but was always lower in rev-vdW-DF2: by 4 to 7% for compounds with carbon, and by up to 18% for halides.", "In small crystals, 680 eV (six tested) or finer grids (five) moved the static energies by 0.6% at most. Another 3 Å on the least vacuum and the mesh's least repeat (eleven) moved them by up to 0.3%, or 2% in SbI3. A larger cell for the vibrations moved six crystals' entropies by up to 1.6%, and their lowest optical modes by up to 7%, but in 39 whose first cell had forces of over 0.04 eV/Å it moved the entropy by up to 6%, and in 17 of those a low mode by 10 to 58%. ", "For a random 30 early molecules of over 35 atoms, a longer search of the gas's shapes, from another seed, gained at most 0.6 kJ/mol (0.3% of the static energy). "], "spin": {"net_unpaired_electrons": "0", "about": "No other spin of the crystal's own molecule was calculated. The monomer's spin was chosen separately."}, "sublimation": [{"change": "Ti2(C5Me5)2F6, crystal → Ti2(C5Me5)2F6, gas", "static_energy_kJ_per_mol": {"rev-vdW-DF2": 146.4, "r²SCAN-D4": 129.4, "r²SCAN+rVV10": 153.0, "PBE0-D4": 123.7, "range": "29.3 kJ/mol, 21% of their mean size"}, "enthalpy_at_298_K_kJ_per_mol_guessed_as_2RT_less": {"rev-vdW-DF2": 141.4, "r²SCAN-D4": 124.4, "r²SCAN+rVV10": 148.1, "PBE0-D4": 118.7, "range": "29.4 kJ/mol, 22% of their mean size"}}, {"change": "1/2 Ti2(C5Me5)2F6, crystal → TiC10F3H15 (the monomer), gas", "static_energy_kJ_per_mol": {"rev-vdW-DF2": 100.6, "r²SCAN-D4": 101.5, "r²SCAN+rVV10": 118.4, "PBE0-D4": 88.4, "range": "30.0 kJ/mol, 29% of their mean size"}, "enthalpy_at_298_K_kJ_per_mol_guessed_as_2RT_less": {"rev-vdW-DF2": 95.7, "r²SCAN-D4": 96.6, "r²SCAN+rVV10": 113.5, "PBE0-D4": 83.4, "range": "30.1 kJ/mol, 31% of their mean size"}}], "parts_of_the_first_static_energy_kJ_per_mol": {"parting_the_rigid_molecules_in_rev-vdW-DF2": 152.1, "their_relaxing_in_the_gas_in_rev-vdW-DF2": -5.7, "the_D4_term_of_r²SCAN-D4": 77.2, "the_D4_term_of_PBE0-D4": 121.8}, "in_rev-vdW-DF2": {"mean_bonds_Å": {"measured": {"Ti–F": 1.918, "Ti–C": 2.352, "Ti to Ti (bridged, and perhaps no bond)": 3.308}, "relaxed_crystal": {"Ti–F": 1.935, "Ti–C": 2.366, "Ti to Ti (bridged, and perhaps no bond)": 3.325}, "gas": {"Ti–F": 1.929, "Ti–C": 2.368, "Ti to Ti (bridged, and perhaps no bond)": 3.329}}, "crystal": {"density_g_per_cm3": 1.49, "short_contacts_between_molecules_Å": {"C···H": 2.59, "F···H": 2.29, "H···H": 2.1}, "space_group": "P2_1/c", "hall_symbol": "-P 2ybc", "cell_Å_and_degrees": [8.392, 25.963, 16.242, 90.0, 114.831, 90.0], "fractional_sites": "Ti 0.2640 0.8256 0.9435; Ti 0.6444 0.8377 0.1243; Ti 0.6928 0.9934 0.5889; F 0.2723 0.7747 0.8672; F 0.0968 0.7917 0.9681; F 0.7939 0.8790 0.0983; F 0.6378 0.8827 0.2095; F 0.5283 0.8264 0.9874; F 0.3790 0.8362 0.0807; F 0.8450 0.9475 0.5737; F 0.6660 0.9528 0.6746; F 0.5742 0.9965 0.4530; C 0.0037 0.9096 0.9868; C 0.3844 0.9482 0.0223; C 0.8458 0.8494 0.7989; C 0.4669 0.9111 0.8557; C 0.1284 0.8504 0.7172; C 0.5558 0.7716 0.2774; C 0.9391 0.8198 0.3425; C 0.4568 0.7182 0.0877; C 0.0682 0.8022 0.1881; C 0.7704 0.7369 0.0285; C 0.0947 0.9003 0.9266; C 0.2671 0.9171 0.9425; C 0.0240 0.8730 0.8424; C 0.3030 0.9006 0.8679; C 0.1526 0.8733 0.8061; C 0.6674 0.7709 0.2261; C 0.8374 0.7933 0.2544; C 0.6215 0.7478 0.1395; C 0.8962 0.7845 0.1847; C 0.7633 0.7559 0.1138; C 0.5153 0.1152 0.5586; C 0.7955 0.0929 0.4779; C 0.6472 0.0618 0.7510; C 0.1138 0.0297 0.6294; C 0.0207 0.0104 0.7952; C 0.6795 0.0842 0.6029; C 0.8063 0.0745 0.5673; C 0.7415 0.0616 0.6910; C 0.9474 0.0462 0.6339; C 0.9070 0.0380 0.7102; H 0.0966 0.9123 0.0586; H 0.9094 0.8789 0.9811; H 0.9297 0.9463 0.9686; H 0.3444 0.9891 0.0122; H 0.5226 0.9464 0.0326; H 0.3777 0.9354 0.0852; H 0.8423 0.8179 0.7530; H 0.7496 0.8788 0.7586; H 0.8045 0.8339 0.8500; H 0.4936 0.8806 0.8161; H 0.5824 0.9140 0.9211; H 0.4549 0.9477 0.8185; H 0.0455 0.8761 0.6613; H 0.0627 0.8127 0.7065; H 0.2545 0.8450 0.7126; H 0.4156 0.7732 0.2313; H 0.5865 0.8051 0.3231; H 0.5763 0.7366 0.3192; H 0.0041 0.7907 0.3958; H 0.8538 0.8436 0.3634; H 0.0413 0.8448 0.3385; H 0.4197 0.7185 0.0142; H 0.3454 0.7332 0.0995; H 0.4757 0.6775 0.1096; H 0.0897 0.8435 0.2054; H 0.0772 0.7965 0.1231; H 0.1749 0.7806 0.2415; H 0.8167 0.6966 0.0370; H 0.8605 0.7599 0.0099; H 0.6398 0.7380 0.9715; H 0.5433 0.1559 0.5800; H 0.4113 0.1018 0.5778; H 0.4633 0.1146 0.4841; H 0.6657 0.0853 0.4223; H 0.8954 0.0745 0.4606; H 0.8185 0.1349 0.4804; H 0.6925 0.0301 0.8004; H 0.5046 0.0577 0.7119; H 0.6680 0.0985 0.7886; H 0.2217 0.0545 0.6750; H 0.1079 0.0328 0.5608; H 0.1478 0.9897 0.6527; H 0.1105 0.0380 0.8447; H 0.1008 0.9807 0.7822; H 0.9424 0.9914 0.8263"}, "gas": {"Ti2(C5Me5)2F6": {"search": "The learned potential OrbMol-v2 relaxed 24 shaken starts, with any groups turned, and no other isomer tried. DFT relaxed the shape that it has in the crystal's start, and the potential's lowest. They ended within 0.3 kJ/mol. One ring was then turned halfway to its next atom and it was relaxed again, which gained under 0.3 kJ/mol, if anything.", "ligand_atoms_at_bonding_distance": "Ti has 5 C and 4 F (×2)", "dipole_D": 0.03, "structure_Å": "Ti 0.770 0.855 1.202; Ti -0.772 -0.848 -1.206; F -0.001 2.479 1.507; F 0.376 0.213 2.863; F -0.390 -0.200 -2.868; F 0.011 -2.466 -1.518; F -0.171 0.997 -0.595; F 0.170 -0.989 0.591; C 3.073 -1.606 1.484; C 2.680 -0.319 -1.406; C 3.149 0.747 3.608; C 2.334 2.830 -1.041; C 2.692 3.510 2.035; C -2.324 -2.752 1.117; C -2.666 -3.558 -1.929; C -2.695 0.406 1.354; C -3.146 -0.866 -3.614; C -3.090 1.572 -1.588; C 2.918 -0.150 1.182; C 2.715 0.425 -0.110; C 2.936 0.911 2.139; C 2.589 1.839 0.049; C 2.733 2.141 1.439; C -2.582 -1.807 -0.013; C -2.721 -2.167 -1.389; C -2.721 -0.389 0.089; C -2.934 -0.968 -2.139; C -2.927 0.131 -1.225; H 2.538 -2.228 0.753; H 2.682 -1.851 2.483; H 4.137 -1.897 1.463; H 3.698 -0.386 -1.829; H 2.050 0.182 -2.155; H 2.313 -1.348 -1.283; H 2.771 1.609 4.173; H 4.225 0.642 3.831; H 2.636 -0.148 3.988; H 1.754 3.688 -0.673; H 1.777 2.379 -1.873; H 3.286 3.220 -1.443; H 3.666 4.013 1.910; H 2.465 3.479 3.109; H 1.925 4.132 1.552; H -1.767 -2.265 1.930; H -1.742 -3.623 0.786; H -3.275 -3.126 1.537; H -3.637 -4.063 -1.788; H -1.898 -4.155 -1.419; H -2.435 -3.569 -3.003; H -2.327 1.429 1.193; H -2.071 -0.064 2.127; H -3.716 0.489 1.767; H -2.762 -1.749 -4.142; H -2.638 0.016 -4.029; H -4.222 -0.776 -3.842; H -4.157 1.856 -1.587; H -2.692 1.779 -2.592; H -2.568 2.228 -0.877"}, "TiC10F3H15 (the monomer)": {"search": "The learned potential OrbMol-v2 relaxed 32 shaken starts, with its groups turned and its ligands swung about the metal. DFT relaxed the shape that it has in the crystal's start, and the potential's lowest. They ended within 0.3 kJ/mol. One ring was then turned halfway to its next atom and it was relaxed again, which gained under 0.3 kJ/mol, if anything.", "net_unpaired_electrons": 0, "ligand_atoms_at_bonding_distance": "Ti has 5 C and 3 F", "dipole_D": 4.61, "structure_Å": "Ti -0.481 -0.609 -0.591; F 0.324 -2.215 -0.788; F -0.669 0.049 -2.266; F -2.154 -0.973 -0.006; C -0.161 2.762 -0.927; C -1.823 1.617 1.604; C 2.407 0.979 -1.281; C -0.247 -0.847 2.759; C 2.426 -1.233 1.036; C 0.201 1.603 -0.055; C -0.531 1.099 1.060; C 1.374 0.796 -0.214; C 0.188 -0.020 1.591; C 1.375 -0.195 0.815; H -1.197 3.087 -0.766; H -0.050 2.509 -1.992; H 0.497 3.623 -0.718; H -1.657 2.140 2.562; H -2.534 0.799 1.791; H -2.302 2.326 0.916; H 2.981 0.059 -1.456; H 3.126 1.768 -0.997; H 1.949 1.281 -2.235; H 0.218 -1.843 2.751; H -1.338 -0.983 2.771; H 0.035 -0.360 3.709; H 3.205 -0.853 1.719; H 2.917 -1.521 0.096; H 2.008 -2.147 1.480"}}}, "run_times": ["r²SCAN single point on a molecule, to choose its spin, in VASP, 2 runs (29 to 58 atoms): 59 to 103 s each on 16 vCPUs (AMD EPYC).", "rev-vdW-DF2 relaxation of a crystal and its cell in VASP, 5 runs (348 atoms): 8,398 to 11,457 s each on 32 vCPUs (AMD EPYC, Intel Xeon).", "single points on a crystal, up to r²SCAN+rVV10, in VASP (348 atoms): 2,011 s on 32 vCPUs (AMD EPYC).", "single points on a crystal, up to PBE0, in VASP (348 atoms): 9,584 s on 32 vCPUs (AMD EPYC).", "rev-vdW-DF2 single point on a molecule in its crystal's shape, in VASP, 2 runs (58 atoms): 244 to 279 s each on 16 vCPUs (AMD EPYC, Intel Xeon).", "a search of a molecule's shapes, with the learned potential OrbMol-v2, 3 runs (29 to 58 atoms): 88 to 357 s each on 8 vCPUs (AMD EPYC).", "rev-vdW-DF2 relaxation of a molecule in VASP, 6 runs (29 to 58 atoms): 647 to 4,895 s each on 16 vCPUs (AMD EPYC, Intel Xeon).", "single points on a molecule, up to r²SCAN+rVV10, in VASP, 2 runs (29 to 58 atoms): 226 to 553 s each on 16 vCPUs (AMD EPYC, Intel Xeon).", "single points on a molecule, up to PBE0, in VASP, 2 runs (29 to 58 atoms): 138 to 1,263 s each on 16 vCPUs (AMD EPYC, Intel Xeon)."]}